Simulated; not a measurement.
{"formula": "TaPtAl", "space_group": "F-43m", "property": "elastic stiffness", "method": {"name": "r²SCAN, from the stresses under strains of about 1% with the atoms relaxed, at 0 K", "program": "dft", "known_error": "In our tests of r²SCAN on semiconductors and insulators without moments, the bulk modulus was typically 6% from the measured one (167 crystals), and the shear modulus 4%, mostly too high (57)."}, "notes": ["The constants are the independent ones, in Voigt's notation.", "The first three moduli are a polycrystal's, as Hill's means of Reuss's and Voigt's bounds, and they give the sound speeds and the Debye temperature. The hydrostatic bulk modulus is a single crystal's, in the limit of zero pressure. The minimum conductivity is Cahill's estimate of what vibrations alone would carry in the same solid fully disordered, at high temperature, and isn't the crystal's.", "An elastically stable crystal can still have unstable vibrations.", "The values leave out spin–orbit coupling.", "The remaining notes are on the crystal's structure and ground state.", "In an intermetallic compound, boride, carbide or silicide of a transition metal, the gap in r²SCAN can be too wide as well as too narrow.", "With spin–orbit coupling a gap in r²SCAN is usually too narrow, so it needn't be nearer the real one than the gap without."], "structure": {"cell": {"a": 6.035}, "sites": [["Ta", "4a", 0, 0, 0], ["Pt", "4c", 0.25, 0.25, 0.25], ["Al", "4b", 0.5, 0.5, 0.5]], "relaxed_in": "r²SCAN", "starting_structure": "a calculated one from the Alexandria database"}, "values": {"bulk_modulus_GPa": 190, "shear_modulus_GPa": 88.2, "young_modulus_GPa": 229, "poisson_ratio": 0.3, "elastically_stable": true, "elastic_constants_GPa": {"C11": 279, "C12": 145, "C44": 106}, "density_g_per_cm3": 12.2, "hydrostatic_bulk_modulus_GPa": 190, "bulk_modulus_bounds_GPa": [190, 190], "shear_modulus_bounds_GPa": [86.0, 90.4], "universal_anisotropy_index": 0.26, "bulk_over_shear_modulus": 2.15, "young_moduli_along_x_y_z_GPa": [180, 180, 180], "linear_compressibilities_along_x_y_z_per_TPa": [1.76, 1.76, 1.76], "longitudinal_sound_speed_km_per_s": 5.02, "transverse_sound_speed_km_per_s": 2.69, "mean_sound_speed_km_per_s": 3.01, "debye_temperature_K": 339, "minimum_lattice_thermal_conductivity_W_per_m_K": 0.83}, "ground_state": {"method": "r²SCAN", "program": "dft", "energy_above_hull_meV_per_atom": 26, "magnetic_order": "none"}, "run_times": {"this_property": ["r²SCAN relaxation in a fixed cell for the elastic constants, 2 runs (3 atoms, 1,024 k-points, 3 steps): 15 to 16 s each on 4 vCPUs (AMD EPYC)."]}}